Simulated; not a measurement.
{"series": "Responses to fields and strains: HfO2 with 1 Mg on cation sites, 1 anion vacancy and n uncompensated anion vacancies, in a cell of 32 formula units, stress-free", "what_changes": "the number n", "about": "These values are gathered from the members' own records, and the series may have further members that aren't given here. A pair of members is compared in the methods that have both. The methods disagree on it if two put it in opposite orders, each by more than any stated margin, and it's otherwise too close to tell if one is within that margin. Signs are counted likewise. A percentage is null where the mean size is within the margin. Agreement between methods doesn't show that they're right.", "quantities": [{"quantity": "the polar phase's mean static permittivity", "methods_and_checks": ["DFT, for one domain at 0 K, from structures that the learned potential PET-MAD proposed. Each functional has its own relaxations. Against measurements, the static permittivity of stress-free cells in r²SCAN+rVV10 had errors of −31 to +145% (8 values) in HfO2 and its alloys and −11 to +27% (6 values) in ZrO2 and its alloys."], "members": [{"member": "n = 0 (Hf31MgO63)", "r²SCAN+rVV10": 20.7, "r²SCAN": 21.4, "PBEsol": 22.0, "LDA": 20.9, "HSE06": 20.6}, {"member": "n = 1 (Hf31MgO62)", "r²SCAN+rVV10": 20.9, "r²SCAN": 21.5, "PBEsol": 22.2, "LDA": 21.1, "HSE06": 20.7}, {"member": "n = 2 (Hf31MgO61)", "r²SCAN+rVV10": 21.0, "r²SCAN": 21.6, "PBEsol": 22.3, "LDA": 21.3, "HSE06": 20.8}], "agreement": {"margin": 0.2, "all methods": {"on_each_member's_sign": {"agree": 3, "disagree": 0}, "on_each_pair's_order": {"agree": 0, "disagree": 0, "too_close_to_tell": 3}}, "r²SCAN against r²SCAN+rVV10": {"on_each_member's_sign": {"agree": 3, "disagree": 0}, "on_each_pair's_order": {"agree": 0, "disagree": 0, "too_close_to_tell": 3}, "mean_difference": 0.633, "mean_absolute_difference_as_percent_of_the_mean_size": 3.0, "mean_absolute_difference_in_changes_between_members_as_percent_of_their_mean_size": 33.3}, "PBEsol against r²SCAN+rVV10": {"on_each_member's_sign": {"agree": 3, "disagree": 0}, "on_each_pair's_order": {"agree": 1, "disagree": 0, "too_close_to_tell": 2}, "mean_difference": 1.3, "mean_absolute_difference_as_percent_of_the_mean_size": 6.2, "mean_absolute_difference_in_changes_between_members_as_percent_of_their_mean_size": 0.0}, "LDA against r²SCAN+rVV10": {"on_each_member's_sign": {"agree": 3, "disagree": 0}, "on_each_pair's_order": {"agree": 1, "disagree": 0, "too_close_to_tell": 2}, "mean_difference": 0.233, "mean_absolute_difference_as_percent_of_the_mean_size": 1.1, "mean_absolute_difference_in_changes_between_members_as_percent_of_their_mean_size": 33.3}, "HSE06 against r²SCAN+rVV10": {"on_each_member's_sign": {"agree": 3, "disagree": 0}, "on_each_pair's_order": {"agree": 0, "disagree": 0, "too_close_to_tell": 3}, "mean_difference": -0.167, "mean_absolute_difference_as_percent_of_the_mean_size": 0.8, "mean_absolute_difference_in_changes_between_members_as_percent_of_their_mean_size": 33.3}}}, {"quantity": "the polar phase's e33, in C/m²", "methods_and_checks": ["DFT, for one domain at 0 K, from structures that the learned potential PET-MAD proposed. Each functional has its own relaxations. Signs are for an axis along the polarisation, as counted from the fluorite structure. This quantity wasn't checked against measurements in HfO2 or ZrO2."], "members": [{"member": "n = 0 (Hf31MgO63)", "r²SCAN+rVV10": -1.25, "r²SCAN": -1.15, "PBEsol": -1.2, "LDA": -1.33, "HSE06": -1.18}, {"member": "n = 1 (Hf31MgO62)", "r²SCAN+rVV10": -1.34, "r²SCAN": -1.23, "PBEsol": -1.29, "LDA": -1.44, "HSE06": -1.24}, {"member": "n = 2 (Hf31MgO61)", "r²SCAN+rVV10": -1.49, "r²SCAN": -1.37, "PBEsol": -1.44, "LDA": -1.6, "HSE06": -1.37}], "agreement": {"margin": 0.015, "all methods": {"on_each_member's_sign": {"agree": 3, "disagree": 0}, "on_each_pair's_order": {"agree": 3, "disagree": 0}}, "r²SCAN against r²SCAN+rVV10": {"on_each_member's_sign": {"agree": 3, "disagree": 0}, "on_each_pair's_order": {"agree": 3, "disagree": 0}, "mean_difference": 0.11, "mean_absolute_difference_as_percent_of_the_mean_size": 8.1, "mean_absolute_difference_in_changes_between_members_as_percent_of_their_mean_size": 8.3}, "PBEsol against r²SCAN+rVV10": {"on_each_member's_sign": {"agree": 3, "disagree": 0}, "on_each_pair's_order": {"agree": 3, "disagree": 0}, "mean_difference": 0.05, "mean_absolute_difference_as_percent_of_the_mean_size": 3.7, "mean_absolute_difference_in_changes_between_members_as_percent_of_their_mean_size": 0.0}, "LDA against r²SCAN+rVV10": {"on_each_member's_sign": {"agree": 3, "disagree": 0}, "on_each_pair's_order": {"agree": 3, "disagree": 0}, "mean_difference": -0.0967, "mean_absolute_difference_as_percent_of_the_mean_size": 7.1, "mean_absolute_difference_in_changes_between_members_as_percent_of_their_mean_size": 12.5}, "HSE06 against r²SCAN+rVV10": {"on_each_member's_sign": {"agree": 3, "disagree": 0}, "on_each_pair's_order": {"agree": 3, "disagree": 0}, "mean_difference": 0.0967, "mean_absolute_difference_as_percent_of_the_mean_size": 7.1, "mean_absolute_difference_in_changes_between_members_as_percent_of_their_mean_size": 20.8}}}, {"quantity": "the polar phase's d33 with its plane clamped, in pm/V", "methods_and_checks": ["DFT, for one domain at 0 K, from structures that the learned potential PET-MAD proposed. Each functional has its own relaxations. Signs are for an axis along the polarisation, as counted from the fluorite structure. This quantity wasn't checked against measurements in HfO2 or ZrO2."], "members": [{"member": "n = 0 (Hf31MgO63)", "r²SCAN+rVV10": -3.11, "r²SCAN": -2.87, "PBEsol": -3.13, "LDA": -3.32, "HSE06": -2.92}, {"member": "n = 1 (Hf31MgO62)", "r²SCAN+rVV10": -3.41, "r²SCAN": -3.11, "PBEsol": -3.44, "LDA": -3.69, "HSE06": -3.12}, {"member": "n = 2 (Hf31MgO61)", "r²SCAN+rVV10": -3.9, "r²SCAN": -3.56, "PBEsol": -3.95, "LDA": -4.26, "HSE06": -3.51}], "agreement": {"margin": 0.05, "all methods": {"on_each_member's_sign": {"agree": 3, "disagree": 0}, "on_each_pair's_order": {"agree": 3, "disagree": 0}}, "r²SCAN against r²SCAN+rVV10": {"on_each_member's_sign": {"agree": 3, "disagree": 0}, "on_each_pair's_order": {"agree": 3, "disagree": 0}, "mean_difference": 0.293, "mean_absolute_difference_as_percent_of_the_mean_size": 8.4, "mean_absolute_difference_in_changes_between_members_as_percent_of_their_mean_size": 12.7}, "PBEsol against r²SCAN+rVV10": {"on_each_member's_sign": {"agree": 3, "disagree": 0}, "on_each_pair's_order": {"agree": 3, "disagree": 0}, "mean_difference": -0.0333, "mean_absolute_difference_as_percent_of_the_mean_size": 1.0, "mean_absolute_difference_in_changes_between_members_as_percent_of_their_mean_size": 3.8}, "LDA against r²SCAN+rVV10": {"on_each_member's_sign": {"agree": 3, "disagree": 0}, "on_each_pair's_order": {"agree": 3, "disagree": 0}, "mean_difference": -0.283, "mean_absolute_difference_as_percent_of_the_mean_size": 8.2, "mean_absolute_difference_in_changes_between_members_as_percent_of_their_mean_size": 19.0}, "HSE06 against r²SCAN+rVV10": {"on_each_member's_sign": {"agree": 3, "disagree": 0}, "on_each_pair's_order": {"agree": 3, "disagree": 0}, "mean_difference": 0.29, "mean_absolute_difference_as_percent_of_the_mean_size": 8.3, "mean_absolute_difference_in_changes_between_members_as_percent_of_their_mean_size": 25.3}}}, {"quantity": "the tetragonal phase's mean static permittivity", "methods_and_checks": ["DFT, for one domain at 0 K, from structures that the learned potential PET-MAD proposed. Each functional has its own relaxations. Against measurements, the static permittivity of stress-free cells in r²SCAN+rVV10 had errors of −31 to +145% (8 values) in HfO2 and its alloys and −11 to +27% (6 values) in ZrO2 and its alloys."], "members": [{"member": "n = 0 (Hf31MgO63)", "note": "In r²SCAN+rVV10, PBEsol and HSE06 the tetragonal cell has distorted with the cell's own period, and only 66 to 77% of the Hf and Zr that could have eight bonds keep them. That can halve its permittivity. The other methods are in a less distorted form. In r²SCAN+rVV10 the tetragonal cell would deform if it were wholly free, so its permittivity is only that of a held cell. The other methods weren't tested for that. The tetragonal phase's ions don't respond linearly to fields of ±1 MV/cm in r²SCAN+rVV10, so its linear values may hold only for much smaller ones.", "LDA": 58.6, "HSE06": 53.3}, {"member": "n = 1 (Hf31MgO62)", "note": "In r²SCAN+rVV10, r²SCAN, PBEsol and HSE06 the tetragonal cell has distorted with the cell's own period, and only 39 to 69% of the Hf and Zr that could have eight bonds keep them. That can halve its permittivity. The other methods are in a less distorted form. In r²SCAN+rVV10 the tetragonal cell would deform if it were wholly free, so its permittivity is only that of a held cell. The other methods weren't tested for that. The tetragonal phase's ions don't respond linearly to fields of ±1 MV/cm in r²SCAN+rVV10, so its linear values may hold only for much smaller ones. The tetragonal phase's atoms moved further after its cell was relaxed, which leaves a stress of 2.1 GPa in r²SCAN and 0.8 GPa in LDA.", "PBEsol": 51.1, "LDA": 54.1, "HSE06": 61.5}, {"member": "n = 2 (Hf31MgO61)", "note": "In every method the tetragonal cell has distorted with the cell's own period, and only 21 to 41% of the Hf and Zr that could have eight bonds keep them. That can halve its permittivity. In r²SCAN+rVV10 the tetragonal cell would deform if it were wholly free, so its permittivity is only that of a held cell. The other methods weren't tested for that. The tetragonal phase's ions don't respond linearly to fields of ±1 MV/cm in r²SCAN+rVV10, so its linear values may hold only for much smaller ones. The tetragonal phase's atoms moved further after its cell was relaxed, which leaves a stress of 0.8 GPa in r²SCAN+rVV10, 0.6 GPa in r²SCAN, 0.5 GPa in PBEsol and 0.6 GPa in LDA.", "PBEsol": 33.7, "LDA": 30.3, "HSE06": 27.1}]}, {"quantity": "the monoclinic phase's mean static permittivity", "methods_and_checks": ["DFT, for one domain at 0 K, from structures that the learned potential PET-MAD proposed. Each functional has its own relaxations. Against measurements, the static permittivity of stress-free cells in r²SCAN+rVV10 had errors of −31 to +145% (8 values) in HfO2 and its alloys and −11 to +27% (6 values) in ZrO2 and its alloys."], "members": [{"member": "n = 0 (Hf31MgO63)", "r²SCAN+rVV10": 17.0, "r²SCAN": 17.3, "PBEsol": 17.9, "LDA": 17.1, "HSE06": 16.7}, {"member": "n = 1 (Hf31MgO62)", "r²SCAN+rVV10": 17.1, "r²SCAN": 17.4, "PBEsol": 18.0, "LDA": 17.3, "HSE06": 16.8}, {"member": "n = 2 (Hf31MgO61)", "r²SCAN+rVV10": 17.2, "r²SCAN": 17.6, "PBEsol": 18.3, "LDA": 17.5, "HSE06": 17.0}], "agreement": {"margin": 0.2, "all methods": {"on_each_member's_sign": {"agree": 3, "disagree": 0}, "on_each_pair's_order": {"agree": 0, "disagree": 0, "too_close_to_tell": 3}}, "r²SCAN against r²SCAN+rVV10": {"on_each_member's_sign": {"agree": 3, "disagree": 0}, "on_each_pair's_order": {"agree": 0, "disagree": 0, "too_close_to_tell": 3}, "mean_difference": 0.333, "mean_absolute_difference_as_percent_of_the_mean_size": 1.9, "mean_absolute_difference_in_changes_between_members_as_percent_of_their_mean_size": null}, "PBEsol against r²SCAN+rVV10": {"on_each_member's_sign": {"agree": 3, "disagree": 0}, "on_each_pair's_order": {"agree": 0, "disagree": 0, "too_close_to_tell": 3}, "mean_difference": 0.967, "mean_absolute_difference_as_percent_of_the_mean_size": 5.7, "mean_absolute_difference_in_changes_between_members_as_percent_of_their_mean_size": null}, "LDA against r²SCAN+rVV10": {"on_each_member's_sign": {"agree": 3, "disagree": 0}, "on_each_pair's_order": {"agree": 0, "disagree": 0, "too_close_to_tell": 3}, "mean_difference": 0.2, "mean_absolute_difference_as_percent_of_the_mean_size": 1.2, "mean_absolute_difference_in_changes_between_members_as_percent_of_their_mean_size": null}, "HSE06 against r²SCAN+rVV10": {"on_each_member's_sign": {"agree": 3, "disagree": 0}, "on_each_pair's_order": {"agree": 0, "disagree": 0, "too_close_to_tell": 3}, "mean_difference": -0.267, "mean_absolute_difference_as_percent_of_the_mean_size": 1.6, "mean_absolute_difference_in_changes_between_members_as_percent_of_their_mean_size": null}}}]}